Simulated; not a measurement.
{"formula": "GeIrSe", "space_group": "P2_1", "property": "point defect", "of": {"defect": "Ge vacancy", "site": ["Ge", "2a", 0.1481, 0, 0.1285]}, "method": {"name": "DD-RSH-CAM supercell at one k-point, with the atoms held where r²SCAN left them after a search in PBEsol, and corrected for its size", "program": "VASP 6.6.1, with our DFT code for the band gap and the permittivities, and pydefect 0.10.1 for the correction"}, "notes": ["This method has missed carriers that trap themselves on low-spin Co in its oxides, so it may miss one on Ir here, and a level near a band edge may in truth be deeper.", "The remaining notes are on the crystal's structure and ground state.", "With spin–orbit coupling a gap in r²SCAN is usually too narrow, so it needn't be nearer the real one than the gap without."], "caution": "Some of these results are doubtful; see the notes after them.", "values": {"host_band_gap_eV": 1.15}, "structure": {"cell": {"a": 6.167, "b": 6.13, "c": 6.267, "beta": 113.92}, "sites": [["Ge", "2a", 0.1481, 0, 0.1285], ["Ge", "2a", 0.345, 0.494, 0.4279], ["Ir", "2a", 0.2708, 0.139, 0.5432], ["Ir", "2a", 0.2771, 0.64, 0.0442], ["Se", "2a", 0.1539, 0.7529, 0.6243], ["Se", "2a", 0.3368, 0.2591, 0.9382]], "relaxed_in": "r²SCAN", "starting_structure": "a calculated one from the Alexandria database"}, "ground_state": {"method": "r²SCAN", "program": "our DFT code", "energy_above_hull_meV_per_atom": 43, "magnetic_order": "none"}, "notes_on_the_results": {"notes": ["Charges from +2 to −4 were calculated, in a supercell of 72 atoms whose images lie 11.5 Å apart. There, at one mean-value k-point, away from Γ, VASP relaxed 22 defect structures with PBEsol, and then, with r²SCAN, the best at each charge that the defect held. A relaxation stops, often at its first step in the second functional, once it is predicted to gain under 4 meV more in the first or 8 meV in the second, and that gain is counted. One that runs out of steps may have up to 50 meV left. The size correction (after Kumagai and Oba) uses a static permittivity of 24 to 25 by axis. Of two sites it is on the one that is lowest at a charge of 0, by 0.48 eV in PBEsol. Its other charges were started only there, and on another site its levels may differ.", "VASP then ran DD-RSH-CAM on four of the defect's structures and on the perfect cell, with the atoms held. Those are the states that were stable in r²SCAN or might become so, and the hybrid hasn't tested any other charge. The valence-band top is the perfect cell's highest level, moved by r²SCAN's step from its k-point to the true top, and the gap of 1.1 eV is DD-RSH-CAM's by our DFT code. These values leave out spin–orbit coupling, which narrows the ground state's gap by 0.14 eV. DD-RSH-CAM's share of exact exchange falls from 100% at short range to 6% at long range, which is the inverse of the crystal's electronic permittivity, and is half way between at 0.3 Å. Where a band edge is made of d levels whose shell isn't full, DD-RSH-CAM's gap can be far too wide: by 1 to 3 eV in the monoxides from MnO to NiO (Liu et al., 2020, J. Phys.: Condens. Matter 32, 015502). In our tests it is 0.7 eV too wide in TiO₂, whose shell is empty, and in LiCoO₂, whose cobalt has no moment, it is 6.5 eV where HSE06 gives 4.2.", "A carrier is widely spread in the hybrid. In so small a cell its exchange with itself and the size correction then make its level too deep, so that isn't settled.", "As the Fermi level rises through the gap, the defect's charge seems to go from +1 to 0, then −1. (+1/0) isn't settled, and came out 0.42 eV above the valence-band top and 0.73 eV below the conduction-band bottom. (0/−1) lies 0.74 eV above the valence-band top and 0.41 eV below the conduction-band bottom.", "Counting from the valence-band top, the study from r²SCAN's energies, in HSE06's gap of 1.4 eV, has (+1/0) at 0.27 eV; (0/−1) at 1.03 eV. That puts (+1/0) 1.09 eV and (0/−1) 0.33 eV below HSE06's conduction-band bottom.", "At a charge of 0, its 3 nearest Ir (at first 2.47 to 2.55 Å away) move about 0.05 Å outwards, and its nearest Se (at first 2.53 Å away) moves about 0.2 Å inwards. At a charge of −1, with one unpaired electron and 55% of the atoms' spin on two Ir, its 3 nearest Ir (at first 2.47 to 2.55 Å away) move about 0.1 Å outwards, and its nearest Se (at first 2.53 Å away) moves about 0.2 Å inwards. At a charge of +1, with one unpaired electron and 46% of the atoms' spin on two Ir, its 3 nearest Ir (at first 2.47 to 2.55 Å away) move about 0.1 Å outwards, and its nearest Se (at first 2.53 Å away) moves about 0.2 Å inwards.", "At a charge of +1 a carrier has a wide orbital, which in so small a cell gains up to 0.10 eV too much by exchange with itself, so it may be bound that much less.", "The study in r²SCAN has these doubts, which the hybrid hasn't tested. A separate search, for the crystal's doping limits, found this defect lower, with a formation energy at the valence-band top of 4.64 eV at a charge of −2, 6.02 eV at −3 and 7.62 eV at −4, though perhaps on another site. So a stable charge or a level may be missing or wrong here.", "In r²SCAN another spin lay about as low at a charge of 0. The hybrid wasn't run with that spin, so such a charge may be more stable than it seems here.", "The remaining notes are on the crystal's structure and ground state.", "The crystal lies 43 meV per atom above another structure of this formula, one built by analogy with a form of IrGeAs, in space group P2_1/c.", "At its size, the gap in r²SCAN is typically 20 to 40% too narrow, by our tests, and can be under half the real one."], "on_the_method": {"known_error": "This sort of defect wasn't checked systematically, but donors' levels deeper than 0.1 eV were 0.4 eV from measured ones on average, and anion vacancies' 0.2 eV."}}, "run_times": {"this_property": ["Our DFT code, r²SCAN DFPT permittivity and Born charges with their ground state (12 atoms, 5×5×5 k-mesh, further k-points of its own for the field's response): 2.0 min on 16 vCPUs (Intel Xeon).", "Our DFT code, RPA@r²SCAN dielectric matrix at one q-point with its ground state (12 atoms, 4 k-points, 903 empty bands, 150 eV screening cutoff): 26 s on 16 vCPUs (AMD EPYC).", "Our DFT code, DD-RSH-CAM single point (12 atoms, 72 k-points): 3.8 min on 16 vCPUs (Intel Xeon).", "Our DFT code, DD-RSH-CAM's screened stand-in single point with band energies (12 atoms, 72 k-points, bands at 7 k-points): 5.1 min on 16 vCPUs (Intel Xeon).", "Our DFT code, r²SCAN single point (12 atoms, 48 k-points): 11 s on 4 vCPUs (AMD EPYC).", "Our DFT code, HSE06 single point with band energies (12 atoms, 72 k-points, bands at 7 k-points): 3.8 min on 16 vCPUs (AMD EPYC).", "Our DFT code, r²SCAN single point with band energies (12 atoms, 96 k-points, bands at 4 k-points): 20 s on 4 vCPUs (AMD EPYC).", "Our DFT code, r²SCAN DFPT Γ-point phonons, permittivity and Born charges with their ground state (12 atoms, 5×5×5 k-mesh, further k-points of its own for the field's response): 2.1 min on 16 vCPUs (AMD EPYC).", "pydefect, finite-size charge corrections, 27 runs: 2 to 4 s each on 4 vCPUs, summing to 71 s.", "Its runs, timed or not, include those on the perfect crystal, and the semilocal search for the defect's structures."]}}